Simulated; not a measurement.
{"formula": "Mg2AgAu3", "space_group": "P4/mmm", "property": "Bader charges", "method": {"name": "r²SCAN, with Bader's analysis of the density", "program": "our DFT code", "known_error": "In our tests on over 100 crystals, our DFT code's and VASP's mean charges of an element differed by 0.01 e in the median, and by about 0.3 e at most, in perchlorates, where our DFT code's match a calculation with all the electrons."}, "notes": ["Sites are numbered by element in the order of the structure's list, and are given only where an element's atoms differ by 0.05 e or more.", "A Bader charge is not an oxidation state: in a salt it's usually smaller, and in an alloy it also counts how the atoms share the space.", "Our own script averages the atoms' charges, and gives any maximum of the density on a bond between two like atoms of a non-metal or metalloid to those atoms.", "Electrons between the atoms, as in an electride, count as an atom's unless the density has a maximum there.", "The values leave out spin–orbit coupling."], "values": {"mean_charges_e": {"Mg": 1.63, "Ag": 0.14, "Au": -1.13}, "charges_of_unlike_sites_e": {"Au1": -1.52, "Au2": -0.94}, "mean_basin_volumes_Å3": {"Mg": 5.6, "Ag": 16.6, "Au": 25.7}}, "structure": {"cell": {"a": 3.313, "c": 9.542}, "sites": [["Mg", "2g", 0, 0, 0.3304], ["Ag", "1a", 0, 0, 0], ["Au", "1d", 0.5, 0.5, 0.5], ["Au", "2h", 0.5, 0.5, 0.1736]], "relaxed_in": "r²SCAN", "starting_structure": "a calculated one from the Alexandria database"}, "ground_state": {"method": "r²SCAN", "program": "our DFT code", "energy_above_hull_meV_per_atom": 9, "magnetic_order": "none"}, "run_times": {"this_property": ["Our DFT code, r²SCAN single point with Bader charges (6 atoms, 864 k-points): 14 s on 4 vCPUs (AMD EPYC)."]}}